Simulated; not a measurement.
{"formula": "CuNiV4O12", "space_group": "C2", "property": "magnetic ground state among collinear orders", "method": {"name": "r²SCAN+U (U = 3 eV on Cu, 2.4 eV on Ni and 1 eV on V)", "program": "dft", "known_error": "On oxides and halides with a U in our tests, it told rightly whether a magnet has a net moment or is an antiferromagnet in 158 of 184, missed measured ordered moments by 0.3 μB on average, and gave an order to 10 of 11 that really have none. Its competing phases and elements may have used one too. Put on one zero, their energies agreed within 0.13 meV per atom in nine of ten, but about one magnetic run in fifty ended in another state."}, "notes": ["The moments are spins alone, and a site's is that within a sphere whose radius is about 0.4 of its atom's shortest bond.", "A label such as V1 counts that element's sites, in the structure's order.", "In our tests on ten oxides and oxychlorides of divalent Cu, the gap in r²SCAN with a U missed measured ones by 0.4 eV on average, and was from 1.0 too narrow to 0.4 too wide.", "Where Cu is beyond divalent, the gap and the moments can be false: r²SCAN with a U gave both to LaCuO₃, whose films are paramagnetic metals (Wang et al., arXiv:2504.07369, 2025)."], "caution": "Some of these results are doubtful; see the notes after them.", "values": {"magnetic_order": "ferromagnetic", "kind_of_order_is_decided_in_this_method": false, "net_moment_μB_per_formula_unit": 3.0, "magnetisation_T": 0.15, "site_moments_μB": {"Cu": 0.74, "Ni": 1.68, "V1": 0.03, "V2": 0.04, "O1": 0.06, "O6": 0.04}, "list_of_orders": [{"order": "parallel spins", "energy_meV_per_magnetic_atom": 0}, {"order": "spins opposed in none of the Cu–Ni pairs at 3.24 Å and half at 5.63 Å", "energy_meV_per_magnetic_atom": 0.2}, {"order": "spins opposed in half of the Cu–Ni pairs at 3.24 Å and half at 5.63 Å", "energy_meV_per_magnetic_atom": 0.3}, {"order": "Cu opposed to Ni (spins opposed in all of the Cu–Ni pairs at 3.24 Å and all at 5.63 Å)", "energy_meV_per_magnetic_atom": 0.6}]}, "structure": {"cell": {"a": 9.777, "b": 8.771, "c": 5.823, "beta": 109.46}, "sites": [["Cu", "2a", 0, -0.0022, 0], ["Ni", "2b", 0, 0.8359, 0.5], ["V", "4c", 0.1997, 0.5063, 0.4836], ["V", "4c", 0.2051, 0.3233, 0.9919], ["O", "4c", 0.1107, 0.8375, 0.8905], ["O", "4c", 0.1205, 0.0027, 0.4224], ["O", "4c", 0.1352, 0.4246, 0.1878], ["O", "4c", 0.1421, 0.4015, 0.6978], ["O", "4c", 0.1436, 0.6838, 0.4709], ["O", "4c", 0.148, 0.1453, 0.9825]], "relaxed_in": "r²SCAN+U (U = 3 eV on Cu, 2.4 eV on Ni and 1 eV on V)", "starting_structure": "a calculated one from the Materials Project"}, "ground_state": {"method": "r²SCAN+U", "program": "dft", "energy_above_hull_meV_per_atom": 8}, "notes_on_the_results": {"notes": ["By their coarse meshes of k-points, the list's energies can be several meV off.", "The lowest orders that were compared lie within 1 meV per magnetic atom of each other, so in this method the crystal would order only below about 10 K, if at all, unless other pairs of spins couple more strongly.", "The magnetic order is undecided, since the lowest states are too close to rank with confidence. One of them has opposed spins and no net moment, and the values are for another.", "This is the lowest state found from 12 collinear starts. The list's distances and energies, per Cu or Ni atom, are from rougher runs with fewer k-points, on the structure relaxed from parallel spins. With the full k-points, and relaxed only where that promised a gain, the best other state lies 0.2 meV per Cu or Ni atom higher. The list leaves out further states, from +0.8 up.", "The electrons with a U may settle in several states, and this is the lowest that a search found in this cell."]}}